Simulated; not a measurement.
{"material": "amorphous Sc₀.₅Si₀.₅O₁.₂₇N₀.₃₂ on GaN", "family": "amorphous insulators on GaN and silicon carbide", "design": {"channel": "GaN", "host": "Sc", "guest": "Si", "share": 0.5, "nitrogen": 0.2}, "what": "one cell of amorphous Sc₀.₅Si₀.₅O₁.₂₇N₀.₃₂", "formula": "Sc22N14O56Si22", "method": "Quenched from the melt with the learned potential PET-MAD, which also gave the vibrations, and relaxed with its cell in r²SCAN (our DFT code). The gap with vibrations is from one snapshot, so its difference from the gap at rest is noisy. A gap is at Γ. It passes over one filled level for every 20 anions, and up to as many empty ones that are spread over fewer than ten atoms. The optical permittivity is from r²SCAN in VASP.", "check_against_measurements": {"summary": "Barriers for holes were compared with 18 photoemission values from three groups, mostly of simple oxides on GaN. A change of insulator within one group's values was 0.63 eV off, against 1.03 eV for predicting no change, but among the metal oxides alone it was hardly better than predicting no change. Barriers for electrons failed the same check (1.6 eV off, no better than no change), and oxynitrides, the interface's own dipole and the other properties are unchecked.", "properties": {"barrier for holes": {"bar": "missed, with an error in a change of 0.63 eV, where 0.5 was allowed and predicting no change gives 1.03", "least_change_taken_as_resolved": "0.65 eV"}}, "failed": {"barrier for electrons": "an error in a change of 1.63 eV, against a bar of 0.50 and 1.60 for predicting no change"}}, "known_limit": "Against 12 measured cases on GaN and SiC, ten of this method's conduction edges were within about 0.8 eV, as often high as low. MgO's was about 3 eV too low, and that of an oxide of Al and Ti 1.5 eV too high. So a change in the barrier for electrons between insulators was no better than predicting none.", "caveats": ["By our own rule, a cell is partly crystallised if its cations' strongest Bragg peak is over half a perfect crystal's. Glassy ones have 0.15 to 0.4 of it, and some lie between.", "The hybrid's gaps of these glasses can miss those of real films by about 2 eV either way. Silica's is 9.9 eV against a measured 8.9 (Afanas'ev and Stesmans, 2000), and MgO's barriers on GaN are 2.3 eV for holes and 0.1 for electrons, against a measured 1.2 and 2.8 (Supardan and colleagues, 2019)."], "quench_ps": 14.1, "partly_crystallised": false, "density_g_cm3": 3.05, "optical_permittivity_zz": 3.415, "gap_ev": {"r2scan": 4.021, "hse06": 5.121, "dielectric_dependent_pbe0": 6.263, "dielectric_dependent_pbe0_with_vibrations": 5.987}, "cations": {"Sc": {"anions_around": 5.545, "median_bond_angstrom": 2.131}, "Si": {"anions_around": 4.0, "median_bond_angstrom": 1.654}}, "largest_force_left_ev_angstrom": 0.036, "structure_from_learned_potential": {"lattice_angstrom": [[11.405, 0.0, 0.0], [0.0, 11.405, 0.0], [0.0, 0.0, 11.405]], "sites_fractional": [["O", 0.3637, 0.9702, 0.3922], ["O", 0.1148, 0.1061, 0.7046], ["O", 0.1032, 0.7818, 0.7124], ["O", 0.2357, 0.0416, 0.0469], ["Sc", 0.4229, 0.2391, 0.579], ["Sc", 0.8597, 0.5971, 0.4791], ["Sc", 0.9443, 0.9198, 0.4112], ["Si", 0.2426, 0.2657, 0.3383], ["O", 0.1913, 0.5792, 0.9266], ["O", 0.7727, 0.2331, 0.5842], ["N", 0.6594, 0.2244, 0.1807], ["Si", 0.6045, 0.0846, 0.1755], ["Si", 0.4822, 0.065, 0.7583], ["N", 0.9504, 0.9144, 0.9878], ["O", 0.5868, 0.3133, 0.9225], ["Si", 0.652, 0.8443, 0.791], ["Sc", 0.5162, 0.2719, 0.0712], ["O", 0.3112, 0.391, 0.3013], ["O", 0.5667, 0.6555, 0.1634], ["Sc", 0.707, 0.3123, 0.443], ["O", 0.9514, 0.7086, 0.8722], ["Sc", 0.96, 0.1388, 0.5961], ["O", 0.1986, 0.8892, 0.2552], ["Sc", 0.3117, 0.4632, 0.7476], ["O", 0.4482, 0.6052, 0.9794], ["O", 0.4096, 0.0686, 0.8846], ["Sc", 0.3343, 0.0033, 0.2133], ["O", 0.9665, 0.3202, 0.5161], ["O", 0.0385, 0.0972, 0.1925], ["O", 0.9767, 0.095, 0.4186], ["O", 0.1475, 0.7975, 0.0351], ["N", 0.856, 0.0005, 0.6379], ["O", 0.7159, 0.7971, 0.6721], ["Sc", 0.2388, 0.8279, 0.4158], ["O", 0.5694, 0.5484, 0.3693], ["N", 0.766, 0.9005, 0.4395], ["N", 0.2135, 0.3796, 0.0742], ["O", 0.1479, 0.4584, 0.4624], ["O", 0.0223, 0.4414, 0.9099], ["Si", 0.8758, 0.787, 0.9628], ["Si", 0.6292, 0.909, 0.3941], ["Si", 0.804, 0.8719, 0.5842], ["O", 0.3351, 0.844, 0.5686], ["Si", 0.496, 0.632, 0.8403], ["O", 0.7567, 0.4607, 0.5179], ["O", 0.3263, 0.6002, 0.4707], ["O", 0.841, 0.3823, 0.1062], ["O", 0.6058, 0.0116, 0.2965], ["Si", 0.2022, 0.5704, 0.5278], ["O", 0.9371, 0.544, 0.6458], ["Si", 0.4152, 0.9555, 0.527], ["Sc", 0.575, 0.8381, 0.04], ["Si", 0.6545, 0.4317, 0.8881], ["O", 0.4667, 0.1128, 0.1457], ["N", 0.0917, 0.2887, 0.3204], ["O", 0.5385, 0.3037, 0.4584], ["O", 0.1803, 0.5463, 0.6671], ["Si", 0.5339, 0.543, 0.0792], ["Sc", 0.8945, 0.5308, 0.1819], ["O", 0.3814, 0.622, 0.7642], ["Si", 0.9954, 0.1751, 0.304], ["Sc", 0.8558, 0.3894, 0.6528], ["O", 0.2656, 0.1713, 0.2344], ["Sc", 0.0406, 0.5784, 0.7835], ["O", 0.0455, 0.5434, 0.1155], ["N", 0.4591, 0.4285, 0.131], ["O", 0.8097, 0.1518, 0.8429], ["Si", 0.1115, 0.2263, 0.7862], ["O", 0.8619, 0.172, 0.058], ["N", 0.9132, 0.772, 0.5436], ["O", 0.5412, 0.1891, 0.7129], ["Si", 0.3285, 0.9712, 0.9568], ["Sc", 0.22, 0.9573, 0.6683], ["O", 0.782, 0.4035, 0.8295], ["O", 0.2456, 0.9201, 0.8477], ["Sc", 0.4363, 0.4643, 0.4388], ["O", 0.075, 0.2023, 0.9249], ["N", 0.3829, 0.0497, 0.6405], ["O", 0.6571, 0.5093, 0.0131], ["O", 0.225, 0.3072, 0.7739], ["Sc", 0.0855, 0.8428, 0.8828], ["Sc", 0.7161, 0.1127, 0.7035], ["Si", 0.0551, 0.7874, 0.5783], ["Sc", 0.2916, 0.7024, 0.0415], ["Sc", 0.9037, 0.2901, 0.9154], ["Sc", 0.0679, 0.9165, 0.1391], ["O", 0.7553, 0.848, 0.9049], ["O", 0.5553, 0.9478, 0.5117], ["N", 0.1092, 0.9109, 0.5143], ["Si", 0.8005, 0.2547, 0.1559], ["Sc", 0.8037, 0.0314, 0.9651], ["O", 0.864, 0.236, 0.2858], ["N", 0.7767, 0.654, 0.2964], ["Si", 0.3137, 0.4497, 0.1649], ["N", 0.6051, 0.9818, 0.7747], ["N", 0.5621, 0.7581, 0.8648], ["O", 0.8558, 0.7026, 0.0807], ["O", 0.3935, 0.409, 0.6073], ["O", 0.9362, 0.842, 0.2472], ["Sc", 0.1576, 0.1994, 0.086], ["Si", 0.6225, 0.6589, 0.3012], ["O", 0.2925, 0.5907, 0.1709], ["O", 0.5721, 0.7826, 0.3539], ["O", 0.578, 0.5178, 0.8033], ["Si", 0.1203, 0.4831, 0.0104], ["O", 0.9473, 0.4902, 0.356], ["O", 0.2897, 0.2287, 0.4631], ["Si", 0.816, 0.7701, 0.208], ["Si", 0.0343, 0.3912, 0.4155], ["O", 0.982, 0.2791, 0.7396], ["O", 0.6475, 0.0177, 0.0551], ["O", 0.7071, 0.8438, 0.1654], ["O", 0.1224, 0.6862, 0.4939], ["N", 0.3964, 0.875, 0.0514]]}, "structure_after_r2scan": {"lattice_angstrom": [[11.574, -0.039, -0.101], [-0.039, 11.377, 0.022], [-0.101, 0.022, 11.162]], "sites_fractional": [["O", 0.3682, 0.9654, 0.3914], ["O", 0.1135, 0.1081, 0.7047], ["O", 0.1027, 0.7657, 0.7162], ["O", 0.2397, 0.0444, 0.0445], ["Sc", 0.4217, 0.2426, 0.5818], ["Sc", 0.8628, 0.5964, 0.4773], ["Sc", 0.9475, 0.9184, 0.4123], ["Si", 0.2416, 0.2649, 0.3416], ["O", 0.1919, 0.5771, 0.924], ["O", 0.771, 0.2323, 0.5749], ["N", 0.6606, 0.2276, 0.1894], ["Si", 0.6036, 0.0874, 0.1778], ["Si", 0.4873, 0.0656, 0.7601], ["N", 0.9485, 0.9155, 0.9877], ["O", 0.5847, 0.3163, 0.9219], ["Si", 0.6522, 0.8441, 0.7898], ["Sc", 0.5151, 0.2749, 0.0724], ["O", 0.3118, 0.39, 0.3052], ["O", 0.5664, 0.659, 0.1629], ["Sc", 0.6966, 0.3139, 0.4345], ["O", 0.9484, 0.7101, 0.87], ["Sc", 0.9578, 0.1411, 0.5982], ["O", 0.2023, 0.8848, 0.2553], ["Sc", 0.3049, 0.4647, 0.7535], ["O", 0.447, 0.6045, 0.9762], ["O", 0.4129, 0.0695, 0.8853], ["Sc", 0.3359, 0.0026, 0.2139], ["O", 0.9681, 0.3201, 0.5155], ["O", 0.0398, 0.0918, 0.1924], ["O", 0.9827, 0.092, 0.4222], ["O", 0.1478, 0.7985, 0.0294], ["N", 0.8576, 0.0004, 0.6456], ["O", 0.7165, 0.7972, 0.6709], ["Sc", 0.2442, 0.8173, 0.4175], ["O", 0.5686, 0.5499, 0.3721], ["N", 0.7698, 0.9033, 0.4399], ["N", 0.2156, 0.379, 0.0736], ["O", 0.1501, 0.4551, 0.4581], ["O", 0.0215, 0.4408, 0.9094], ["Si", 0.8755, 0.7873, 0.9619], ["Si", 0.6332, 0.9087, 0.3976], ["Si", 0.8082, 0.8719, 0.5873], ["O", 0.3395, 0.8433, 0.5721], ["Si", 0.4953, 0.6331, 0.8355], ["O", 0.7589, 0.4592, 0.5091], ["O", 0.3188, 0.6084, 0.4667], ["O", 0.8408, 0.3807, 0.1053], ["O", 0.6047, 0.0103, 0.2982], ["Si", 0.1985, 0.5696, 0.5247], ["O", 0.9365, 0.5418, 0.6429], ["Si", 0.4208, 0.9528, 0.5284], ["Sc", 0.5743, 0.8401, 0.0394], ["Si", 0.6538, 0.4344, 0.887], ["O", 0.4675, 0.117, 0.1495], ["N", 0.0927, 0.2864, 0.3181], ["O", 0.5317, 0.3101, 0.4598], ["O", 0.1776, 0.5438, 0.6658], ["Si", 0.5328, 0.5447, 0.0792], ["Sc", 0.8978, 0.5319, 0.1765], ["O", 0.3809, 0.622, 0.7582], ["Si", 0.998, 0.1715, 0.3037], ["Sc", 0.8535, 0.3882, 0.6488], ["O", 0.2668, 0.1697, 0.2375], ["Sc", 0.0409, 0.5822, 0.7822], ["O", 0.049, 0.5426, 0.116], ["N", 0.4589, 0.4305, 0.1344], ["O", 0.8053, 0.1566, 0.8409], ["Si", 0.1072, 0.2274, 0.7894], ["O", 0.8562, 0.1687, 0.0594], ["N", 0.9152, 0.7734, 0.5467], ["O", 0.5445, 0.19, 0.7129], ["Si", 0.3286, 0.973, 0.9544], ["Sc", 0.2242, 0.9656, 0.6632], ["O", 0.7791, 0.406, 0.8296], ["O", 0.2439, 0.9231, 0.8437], ["Sc", 0.4334, 0.4711, 0.4423], ["O", 0.0692, 0.2007, 0.929], ["N", 0.3884, 0.0499, 0.6398], ["O", 0.6549, 0.5103, 0.0158], ["O", 0.2203, 0.3077, 0.7812], ["Sc", 0.0808, 0.8492, 0.8781], ["Sc", 0.7153, 0.1133, 0.6976], ["Si", 0.0568, 0.7824, 0.5795], ["Sc", 0.2908, 0.7025, 0.0363], ["Sc", 0.9006, 0.2907, 0.9179], ["Sc", 0.0689, 0.9122, 0.1407], ["O", 0.7539, 0.8452, 0.9061], ["O", 0.5593, 0.9461, 0.5161], ["N", 0.1144, 0.9044, 0.5165], ["Si", 0.8002, 0.2533, 0.1583], ["Sc", 0.798, 0.0303, 0.9616], ["O", 0.8689, 0.2322, 0.2872], ["N", 0.7752, 0.6537, 0.298], ["Si", 0.315, 0.4501, 0.1658], ["N", 0.609, 0.9837, 0.7791], ["N", 0.5596, 0.7602, 0.8623], ["O", 0.8565, 0.7011, 0.0812], ["O", 0.3866, 0.4121, 0.6096], ["O", 0.938, 0.838, 0.2493], ["Sc", 0.1594, 0.1983, 0.088], ["Si", 0.6244, 0.6592, 0.3032], ["O", 0.2946, 0.5914, 0.1703], ["O", 0.5762, 0.7825, 0.3565], ["O", 0.5794, 0.5218, 0.7993], ["Si", 0.1216, 0.4811, 0.01], ["O", 0.9496, 0.4903, 0.3526], ["O", 0.2845, 0.2246, 0.4701], ["Si", 0.8161, 0.77, 0.2091], ["Si", 0.0347, 0.3898, 0.4126], ["O", 0.9788, 0.2781, 0.7402], ["O", 0.644, 0.0224, 0.0549], ["O", 0.7118, 0.8467, 0.163], ["O", 0.1141, 0.6807, 0.4892], ["N", 0.396, 0.8751, 0.0499]]}, "run_times": ["r²SCAN and HSE06 on the channel's crystal in our DFT code (4 atoms): 11 s on 16 vCPUs (Intel Xeon).", "melt, quench and vibrations of the glass with PET-MAD, 6 runs (114 atoms): 1,713 to 3,330 s each on 4 vCPUs (AMD EPYC, Intel Xeon).", "r²SCAN relaxation of the glass in our DFT code, 6 runs (114 atoms): 130 to 407 s each on 16 vCPUs (AMD EPYC).", "levels of the glass in our DFT code, once with HSE06 and twice with dielectric-dependent PBE0, 6 runs (114 atoms): 219 to 658 s each on 16 vCPUs (AMD EPYC, Intel Xeon).", "melt and quench of the insulator on the channel with PET-MAD, 10 runs (295 atoms): 896 to 2,031 s each on 16 vCPUs (AMD EPYC, Intel Xeon).", "r²SCAN relaxation of the stack in our DFT code, 10 runs (385 atoms): 502 to 906 s each on 16 vCPUs (Intel Xeon)."]}